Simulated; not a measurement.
{"formula": "RbTl4Br5", "space_group": "Immm", "property": "orbital make-up of the electronic states", "method": {"name": "r²SCAN+rVV10, with Löwdin's projections of the states", "program": "our DFT code", "known_error": "In our tests on 61 crystals, our DFT code and VASP agreed within 0.05 eV on a centre and 1 point on a share nine times in ten, but another choice of orbitals often changes a share by 10 to 60% of itself, and typically moves a centre by 0.1 eV, or by 0.3 for an early metal's d and 0.7 for a metal's p."}, "notes": ["Our DFT code projects the states on free atoms' orbitals, made orthogonal by Löwdin's method, and our own script averages over energy, so counts and shares are approximate.", "A shell's centre is the mean energy of the middle 80% of its filled states, over all its element's atoms, and its marks are the means around their 10% and 90% points. Its count includes its share of the bonds, so a formally empty shell has one too.", "Energies are from the valence-band top, and states are counted down to −17 eV. A shell may have gaps between its marks, so its centre is a mean and needn't be a level. Weight in a distant band can pull a mark far out, and the centre too.", "The shares of the highest filled and the lowest empty state are means over any states that are degenerate with them. Those within 0.3 eV can differ, since a flatter band nearby can outweigh that state.", "The rest of the states lies in shells that aren't named, such as most elements' outer s, or in no orbital, as between the atoms. Most metals' empty p shells aren't projected on, so their neighbours' counts and shares take in part of that weight.", "These states are calculated without spin–orbit coupling, which would split Br 4p, Rb 4p and Tl 6p.", "The remaining notes are on the crystal's structure and ground state.", "Without spin–orbit coupling, the gap in r²SCAN+rVV10 of a halide of Tl or Pb is typically about 10% too narrow.", "With spin–orbit coupling a gap in r²SCAN+rVV10 is usually too narrow, so it needn't be nearer the real one than the gap without."], "values": {"filled_shells": {"Rb 4p": {"electrons_per_atom": 6.0, "centre_eV": -9.96, "lower_mark_eV": -10.0, "upper_mark_eV": -9.9}, "Tl 6s": {"electrons_per_atom": 2.0, "centre_eV": -3.81, "lower_mark_eV": -5.0, "upper_mark_eV": -0.6}, "Tl 6p": {"electrons_per_atom": 0.8, "centre_eV": null, "lower_mark_eV": null, "upper_mark_eV": -1.4}, "Br 4p": {"electrons_per_atom": 5.4, "centre_eV": -1.86, "lower_mark_eV": -3.4, "upper_mark_eV": -0.8}}, "shares_within_0.3_eV_of_the_valence_band_top_percent": {"Br 4p": 63, "Tl 6s": 33, "Tl 6p": 3, "the rest": 1}, "shares_within_0.3_eV_of_the_conduction_band_bottom_percent": {"Tl 6p": 82, "Br 4p": 3, "Tl 6s": 1, "the rest": 14}, "shares_of_the_highest_filled_state_percent": {"Br 4p": 63, "Tl 6s": 35, "Tl 6p": 1, "the rest": 1}, "shares_of_the_lowest_empty_state_percent": {"Tl 6p": 82, "Br 4p": 2, "Tl 6s": 1, "the rest": 16}}, "structure": {"cell": {"a": 4.703, "b": 6.643, "c": 23.504}, "sites": [["Rb", "2a", 0, 0, 0], ["Tl", "4i", 0, 0, 0.2022], ["Tl", "4i", 0, 0, 0.3995], ["Br", "2d", 0.5, 0, 0.5], ["Br", "4j", 0.5, 0, 0.1036], ["Br", "4j", 0.5, 0, 0.3015]], "relaxed_in": "r²SCAN+rVV10", "starting_structure": "a calculated one from the Alexandria database"}, "ground_state": {"method": "r²SCAN+rVV10", "program": "our DFT code", "energy_above_hull_meV_per_atom": 29, "magnetic_order": "none"}, "notes_on_the_results": {"notes": ["Part of Tl 6p lies far down, among the s bands, which pull its lower mark down to −14.2 eV, and can pull its centre too, which comes out at −3.99 eV, so neither is given as a value.", "The highest energy at which Rb 4p holds most of the states is −9.86 eV, and the next band begins 4.65 eV above that."]}, "run_times": {"this_property": ["Our DFT code, r²SCAN+rVV10 single point with density of states (10 atoms, 6×6×6 k-mesh, 12×12×12 k-mesh for the density of states): 24 s on 16 vCPUs (AMD EPYC)."]}}